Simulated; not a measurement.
{"formula": "TiRh4Zn2Ge", "space_group": "P4/mmm", "property": "plasma frequency and Fermi velocity", "method": {"name": "r²SCAN", "program": "The DFT code and BoltzTraP2 26.3.1", "known_error": "In our tests on 28 metals, its plasma frequencies missed the measured ones by 13% in the median and were mostly too high, most of all in the magnets Fe and FeSn, at 1.7 and 2.6 times the measured."}, "notes": ["BoltzTraP2 interpolated the bands from 180 irreducible k-points. The sums over the Fermi surface are at 300 K, without spin–orbit coupling. The plasma frequency is Drude's, unscreened. All electrons are taken to have one mean free path λ, which isn't calculated. Correlations that make electrons heavier are left out."], "values": {"plasma_frequency_eV": 3.8, "rms_fermi_velocity_1e5_m_per_s": 5.48, "resistivity_times_mean_free_path_1e-16_ohm_m2": 19.7, "lowest_plasma_frequency_eV": 3.48, "highest_plasma_frequency_eV": 4.38, "resistivity_times_mean_free_path_along_best_axis_1e-16_ohm_m2": 15.7, "resistivity_times_mean_free_path_along_worst_axis_1e-16_ohm_m2": 22.6}, "structure": {"cell": {"a": 4.215, "c": 6.121}, "sites": [["Ti", "1a", 0, 0, 0], ["Rh", "4i", 0, 0.5, 0.2572], ["Zn", "1b", 0, 0, 0.5], ["Zn", "1c", 0.5, 0.5, 0], ["Ge", "1d", 0.5, 0.5, 0.5]], "relaxed_in": "r²SCAN", "starting_structure": "a calculated one from the Open Quantum Materials Database"}, "ground_state": {"method": "r²SCAN", "program": "dft", "energy_above_hull_meV_per_atom": 0, "magnetic_order": "none"}, "notes_on_the_results": {"notes": ["The plasma frequency is 3.48 eV in the ab plane and 4.38 along c, with a root mean square of 3.80. On their own k-mesh, these sums have 0.25 states per eV and atom at the Fermi level.", "The resistivity times λ is 22.6 × 10⁻¹⁶ Ω m² in the ab plane and 15.7 along c, with a harmonic mean of 19.7."]}, "run_times": {"this_property": ["r²SCAN single point with band energies, 2 runs (8 atoms, 392 k-points): 13 s (bands at 180 k-points) and 15 s (bands at 75 k-points) on 4 vCPUs (AMD EPYC).", "r²SCAN single point with band energies (8 atoms, 392 k-points, bands at 320 k-points): 11 s on 16 vCPUs (AMD EPYC).", "BoltzTraP2, band interpolation and Boltzmann transport, 2 runs (8 atoms, 5 bands): 11 s (75 irreducible k-points) and 11 s (180 irreducible k-points) on 4 vCPUs (AMD EPYC).", "Together these used 6.3 vCPU-minutes."]}}